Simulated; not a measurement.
{"series": "Guests making the same hops into vacancies of amorphous Ta₇₅Si₂₅, in which only the guest changes", "guest": "Bi", "host": "amorphous Ta₇₅Si₂₅", "what": "One Bi atom on a site of Ta, hopping into a vacancy of that site's element beside it. A real glass needn't diffuse by vacancies, which can close up, above all when it's warm.", "method": "Plane-wave PAW DFT in our DFT code, in neutral cells at the host's own lattice, with a Gaussian smearing of 0.1 eV and no vibrational terms. r²SCAN relaxed the atoms to about 0.025 eV/Å, and ran climbing-image elastic bands to 0.06, at the one k-point (¼, ¼, ¼) and without the program's default test that a top has only one unstable direction. Its energies are single points with a search for lower electronic states, on a shifted 2×2×2 mesh, with a smooth cutoff centred on 510 eV, and are extrapolated to no smearing. PBEsol and RPBE have the same structures, scaled to the host's volume in that functional, with no relaxation or search of their own, so a very low barrier can come out negative. They start from r²SCAN's state, or for a foreign guest from V to Ni afresh, with a moment on it.", "search": "The learned potential PET-MAD-S 1.6 tried 24 random vacancies, each with up to three of its nearest like atoms. 19 stayed open at both ends of a hop with a barrier, and each took its easiest such hop. r²SCAN ran 12 of them for the host's own atom, and these are among those that it confirmed. So they aren't a fair sample of all its sites, and probably favour that atom over a guest. A guest starts from that atom's band. The potential also relaxed three bowed paths for it, and r²SCAN ran the lowest that went another way, if that was about as low. Other neighbours' hops, and the vacancy's way back round the guest, weren't tried.", "definitions": "The substitution energy is that of exchanging a host atom for the guest, with both elements as reservoirs. It and the binding count from any lower state to which the host relaxed once its atom was put back (host_settled_by_eV). A vacancy's formation energy is against its own element too. The binding is positive where the guest makes the vacancy cheaper to form. The barrier is the path's top over its start. The activation over the host's own atom is the guest's barrier, less that atom's on the same hop and less the binding. An element's reference is its crystal, relaxed in each functional: rhombohedral Bi; body-centred cubic Ta. A rate is (kT/h) exp(−barrier/kT), with that prefactor assumed, for a guest that is already at the start. It ignores the hop back, and so is no rate of diffusion. Neighbours lie within 0.45 Å of the sum of the two covalent radii. Charges and volumes are Bader's, and are null where the program warned of unstable basins at or beside the guest, and for Be, whose charges proved erratic. Moments are Hirshfeld's, and in a host that is otherwise no magnet a small one on the cell alone may be an artefact. atoms_near lists those within 3.6 Å of the guest, by their x, y and z from it in Å. band is at the one k-point, and gives each image's distance of the guest from its start in Å, and its energy in eV. Of the other bands, an unfinished one was usually stopped as too high, so its top is no saddle, and one to no well ends under 0.05 eV below its top. band's_warnings are the program's own codes. estimated_change_at_a_relaxed_volume_eV comes from the pressures and the bulk modulus, and isn't included in any value.", "lab_check": "This sort of host hasn't been checked. In metallic glasses, changes between guests in the main method's mean activation over the host's own atom missed those in measured activation energies of diffusion by 105% of their size.", "known_errors": "Sites differ, and one guest's barriers in one host scatter by a median 60% of their mean. A missed path leaves a barrier too high. Twice as many bowed paths from another seed moved 48 barriers by a mean of 0.000 eV (0.0% of their mean size). Going from the one k-point to the mesh moved 1309 barriers of voids and vacancies by a mean of 0.05 eV (5% of their mean size), and a 3×3×3 mesh then moved 16 voids' barriers by a mean of 0.02 eV (1% of their mean size). VASP's r²SCAN, on the same structures, differed from 23 barriers by a mean of 0.005 eV (0.5% of their mean size). The test of a top's order left 13 voids' barriers unchanged, 12 of them in metallic glasses. Three more, in trial cells of nitrides, gave no comparison, as the repeat found a lower start. No larger cell was tried.", "the_host": {"cells": "3 periodic cells with no surface, chosen from four or five for a low energy and no strong Bragg peak, though so small a cell can be partly ordered or demixed. Learned potentials quenched them from the melt (NEP89, under 1 GPa, at about 4 and 60 K/ps). The learned PET-MAD-S 1.6 annealed each briefly and kept whichever of 770 or more local disturbances, swaps of unlike atoms among them, lowered it, and r²SCAN relaxed it to about zero stress. Such a glass can still settle further, and a deposited film can be more porous, less pure or crystalline.", "atoms_in_a_cell": {"Si": 25, "Ta": 75}, "in_r²SCAN_without_spin": {"density_g_cm3": 13.92, "one_cell's_rough_bulk_modulus_GPa": 210, "states_at_the_Fermi_level_per_eV_and_atom": 0.59, "mean_Bader_charges_e": {"Si": -1.31, "Ta": 0.44}}}, "over_the_hops": {"on_Ta_sites": {"substitution_energy_eV": {"count": 4, "mean": {"r²SCAN": 2.79, "PBEsol": 2.46, "RPBE": 2.7}, "r²SCAN's_range": [1.77, 3.72], "r²SCAN's_standard_error": 0.45, "methods'_agreement_beyond_0.05_eV": {"on_each_member's_sign": {"agree": 4, "disagree": 0}, "on_each_pair's_order": {"agree": 6, "disagree": 0}}}, "binding_to_the_vacancy_eV": {"count": 2, "mean": {"r²SCAN": 0.66, "PBEsol": 0.64, "RPBE": 0.67}, "r²SCAN's_range": [0.36, 0.95], "r²SCAN's_standard_error": 0.3, "methods'_agreement_beyond_0.05_eV": {"on_each_member's_sign": {"agree": 2, "disagree": 0}, "on_each_pair's_order": {"agree": 1, "disagree": 0}}}, "barrier_eV": {"count": 1, "mean": {"r²SCAN": 0.18, "PBEsol": 0.15, "RPBE": 0.16}, "methods'_agreement_beyond_0.05_eV": {"on_each_member's_sign": {"agree": 1, "disagree": 0}}}, "activation_over_the_host's_own_atom_eV": {"count": 1, "mean": {"r²SCAN": -1.01, "PBEsol": -0.95, "RPBE": -0.98}, "methods'_agreement_beyond_0.05_eV": {"on_each_member's_sign": {"agree": 1, "disagree": 0}}}}}, "hops": [{"hop": 1, "cell": 1, "between_sites_of": "Ta", "no_barrier": "From both sites the guest relaxed to within 1 Å of one place, so it makes no hop between them.", "substitution_energy_eV": {"r²SCAN": 1.77, "PBEsol": 1.53, "RPBE": 1.83}, "binding_to_the_vacancy_eV": {"r²SCAN": 0.95, "PBEsol": 0.95, "RPBE": 0.97}, "barrier_of_the_host's_own_atom_eV": {"r²SCAN": 0.08, "PBEsol": 0.02, "RPBE": 0.08}, "vacancy's_formation_energy_with_no_guest_eV": {"r²SCAN": 2.82, "PBEsol": 2.83, "RPBE": 2.61}, "in_r²SCAN": {"with_no_vacancy": {"distance_from_the_site_Å": 0.5, "neighbours": {"Si": {"count": 2, "shortest_Å": 2.96, "mean_Å": 2.98}, "Ta": {"count": 9, "shortest_Å": 2.78, "mean_Å": 2.97}}, "charge_e": -0.76, "volume_Å³": 23.3, "moment_μB": 0.0}, "at_the_start": {"neighbours": {"Si": {"count": 1, "shortest_Å": 2.95, "mean_Å": 2.95}, "Ta": {"count": 7, "shortest_Å": 2.86, "mean_Å": 2.96}}, "charge_e": -0.5, "volume_Å³": 25.0, "moment_μB": 0.0, "atoms_near": "Ta 2.25 1.68 0.50; Ta -2.01 -2.02 0.35; Ta 0.82 0.60 -2.69; Ta 0.13 -1.21 2.62; Si -1.24 -1.44 -2.26; Ta -2.49 0.50 1.55; Ta -0.21 2.33 1.93; Ta 0.09 2.93 -1.38; Si 2.86 -0.68 -1.37; Si -2.21 2.44 -0.09; Si 1.89 0.84 2.94"}}}, {"hop": 2, "cell": 1, "between_sites_of": "Ta", "no_barrier": "From both sites the guest relaxed to within 1 Å of one place, so it makes no hop between them.", "no_binding": "The guest's places with and without the vacancy are 2.5 Å apart, so the difference between two sites would count as binding.", "doubts": ["At the start, the guest lies over 1 Å from its place in the hop of the host's own atom."], "substitution_energy_eV": {"r²SCAN": 3.72, "PBEsol": 3.25, "RPBE": 3.45}, "barrier_of_the_host's_own_atom_eV": {"r²SCAN": 0.61, "PBEsol": 0.51, "RPBE": 0.55}, "vacancy's_formation_energy_with_no_guest_eV": {"r²SCAN": 3.33, "PBEsol": 3.31, "RPBE": 3.03}, "in_r²SCAN": {"with_no_vacancy": {"distance_from_the_site_Å": 0.1, "neighbours": {"Si": {"count": 3, "shortest_Å": 2.63, "mean_Å": 2.74}, "Ta": {"count": 11, "shortest_Å": 2.85, "mean_Å": 3.21}}, "charge_e": -0.31, "volume_Å³": 22.1, "moment_μB": 0.0}, "at_the_start": {"neighbours": {"Si": {"count": 2, "shortest_Å": 2.8, "mean_Å": 2.9}, "Ta": {"count": 9, "shortest_Å": 2.77, "mean_Å": 3.06}}, "charge_e": -0.42, "volume_Å³": 23.7, "moment_μB": 0.0, "atoms_near": "Ta 1.86 1.30 1.60; Si -2.31 -1.58 -0.10; Ta -0.93 2.58 1.16; Si -1.87 1.95 -1.31; Ta 2.43 -1.37 1.14; Ta -0.69 -2.24 -1.90; Ta 0.94 2.37 -1.64; Ta -0.17 -2.89 0.96; Ta 2.64 0.00 -1.54; Ta -0.35 0.41 -3.13; Si 1.69 -2.54 -1.01; Ta -3.26 0.84 0.50"}}}, {"hop": 3, "cell": 2, "between_sites_of": "Ta", "no_barrier": "From both sites the guest relaxed to within 1 Å of one place, so it makes no hop between them.", "no_binding": "The guest's places with and without the vacancy are 2.5 Å apart, so the difference between two sites would count as binding.", "doubts": ["At the start, the guest lies over 1 Å from its place in the hop of the host's own atom."], "substitution_energy_eV": {"r²SCAN": 2.32, "PBEsol": 2.06, "RPBE": 2.37}, "barrier_of_the_host's_own_atom_eV": {"r²SCAN": 0.41, "PBEsol": 0.32, "RPBE": 0.41}, "vacancy's_formation_energy_with_no_guest_eV": {"r²SCAN": 3.22, "PBEsol": 3.25, "RPBE": 3.02}, "in_r²SCAN": {"with_no_vacancy": {"distance_from_the_site_Å": 0.2, "neighbours": {"Si": {"count": 1, "shortest_Å": 2.65, "mean_Å": 2.65}, "Ta": {"count": 11, "shortest_Å": 2.7, "mean_Å": 3.04}}, "charge_e": -0.79, "volume_Å³": 22.6, "moment_μB": 0.0}, "at_the_start": {"neighbours": {"Si": {"count": 1, "shortest_Å": 2.96, "mean_Å": 2.96}, "Ta": {"count": 9, "shortest_Å": 2.76, "mean_Å": 3.03}}, "charge_e": -0.56, "volume_Å³": 24.0, "moment_μB": 0.0, "atoms_near": "Ta -0.49 0.06 -2.72; Ta 2.28 -1.62 0.74; Ta 1.79 1.56 1.67; Ta -1.31 0.34 2.62; Si -1.86 2.04 -1.07; Ta -0.48 -2.43 1.65; Si 1.03 -0.74 2.77; Ta 2.80 0.44 -1.20; Ta 0.87 2.65 -1.50; Ta -1.91 -2.29 -1.19; Si -2.82 -1.25 1.21; Ta -0.95 3.01 1.17"}}}, {"hop": 4, "cell": 3, "between_sites_of": "Ta", "barrier_eV": {"r²SCAN": 0.18, "PBEsol": 0.15, "RPBE": 0.16}, "end_over_start_eV": {"r²SCAN": -0.73, "PBEsol": -0.66, "RPBE": -0.59}, "substitution_energy_eV": {"r²SCAN": 3.35, "PBEsol": 2.99, "RPBE": 3.16}, "binding_to_the_vacancy_eV": {"r²SCAN": 0.36, "PBEsol": 0.34, "RPBE": 0.36}, "activation_over_the_host's_own_atom_eV": {"r²SCAN": -1.01, "PBEsol": -0.95, "RPBE": -0.98}, "barrier_of_the_host's_own_atom_eV": {"r²SCAN": 0.83, "PBEsol": 0.76, "RPBE": 0.78}, "vacancy's_formation_energy_with_no_guest_eV": {"r²SCAN": 1.88, "PBEsol": 1.84, "RPBE": 1.73}, "log10_of_the_hop's_rate_per_s": {"100 °C": {"r²SCAN": 10.4, "PBEsol": 10.8, "RPBE": 10.8, "spread": 0.4}, "400 °C": {"r²SCAN": 11.8, "PBEsol": 12.0, "RPBE": 12.0, "spread": 0.2}}, "in_r²SCAN": {"with_no_vacancy": {"distance_from_the_site_Å": 0.2, "neighbours": {"Si": {"count": 4, "shortest_Å": 2.62, "mean_Å": 2.85}, "Ta": {"count": 10, "shortest_Å": 2.72, "mean_Å": 3.13}}, "charge_e": -0.4, "volume_Å³": 21.3, "moment_μB": 0.0}, "at_the_start": {"neighbours": {"Si": {"count": 3, "shortest_Å": 2.6, "mean_Å": 2.76}, "Ta": {"count": 8, "shortest_Å": 2.87, "mean_Å": 3.13}}, "charge_e": -0.26, "volume_Å³": 22.7, "moment_μB": 0.0, "atoms_near": "Si -0.12 -0.78 2.48; Si -0.31 -0.78 -2.55; Ta -2.57 -0.52 1.19; Ta 1.23 2.58 0.51; Si 2.96 0.40 0.10; Ta 2.09 -1.63 -1.38; Ta -1.69 2.39 0.93; Ta 1.87 1.20 -2.11; Si -0.40 2.63 -1.53; Ta -2.73 0.37 -1.50; Ta 2.03 -2.09 1.65"}, "at_the_top": {"neighbours": {"Si": {"count": 2, "shortest_Å": 2.58, "mean_Å": 2.59}, "Ta": {"count": 8, "shortest_Å": 2.81, "mean_Å": 3.18}}, "charge_e": -0.21, "volume_Å³": 23.2, "moment_μB": 0.0, "atoms_near": "Si 0.05 -0.03 2.58; Si -0.22 -0.17 -2.58; Ta -2.48 0.17 1.32; Ta 2.26 -1.09 -1.33; Ta -2.55 1.00 -1.39; Si 2.98 0.94 0.23; Ta 2.15 -1.50 1.77; Ta 1.90 1.74 -1.99; Ta 1.26 3.05 0.62; Si -0.37 3.11 -1.36; Ta 0.51 -3.37 -0.13; Ta -1.62 2.95 1.03"}, "moving_most_across_the_top": "the guest", "at_the_end": {"neighbours": {"Si": {"count": 2, "shortest_Å": 2.7, "mean_Å": 2.75}, "Ta": {"count": 9, "shortest_Å": 2.76, "mean_Å": 3.08}}, "charge_e": -0.38, "volume_Å³": 23.5, "moment_μB": 0.0}, "jump_Å": 1.93, "neighbours_left_behind": 5, "other_atoms_that_moved_over_1_Å": [], "band": [[0.0, 0.0], [0.3, 0.08], [0.6, 0.17], [1.0, 0.04], [1.3, -0.24], [1.5, -0.5], [1.7, -0.67], [1.9, -0.74]], "moved_with_spin": false, "rise_in_the_cell's_pressure_from_start_to_top_GPa": -0.04, "estimated_change_at_a_relaxed_volume_eV": {"barrier": 0.0}}}], "run_times": ["r²SCAN relaxations and elastic bands in our DFT code, for a hop into a vacancy, 3 runs (99 atoms): 36 to 43 s each on one H200.", "searches for lower electronic states, and single points in r²SCAN, PBEsol and RPBE, in our DFT code, 6 runs (99 to 100 atoms): 44 to 132 s each on one H200.", "a search for paths on the learned potential PET-MAD-S 1.6, 4 runs (99 atoms): 39 to 384 s each on 4 vCPUs (AMD EPYC, Intel Xeon).", "r²SCAN relaxations and elastic bands in our DFT code, for a hop into a vacancy, 5 runs (99 atoms): 19 to 42 s each on one H100.", "searches for lower electronic states, and single points in r²SCAN, PBEsol and RPBE, in our DFT code, 9 runs (99 to 100 atoms): 50 to 143 s each on one H100.", "r²SCAN relaxations in our DFT code, of a guest on the host's site, 4 runs (100 atoms): 255 to 354 s each on 8 vCPUs (AMD EPYC 9755).", "r²SCAN relaxation of an element's crystal in our DFT code, 2 runs (1 to 2 atoms): 11 to 18 s each on 8 vCPUs (AMD EPYC).", "PBEsol relaxation of an element's crystal in our DFT code, 2 runs (1 to 2 atoms): 8 to 12 s each on 8 vCPUs (AMD EPYC).", "RPBE relaxation of an element's crystal in our DFT code, 2 runs (1 to 2 atoms): 9 to 13 s each on 8 vCPUs (AMD EPYC)."]}